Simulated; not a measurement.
{"property": "energy of a planar fault", "host": "CdS", "host_structure": "wurtzite", "fault": "inversion domain boundary of the type IDB* on (1 0 -1 0)", "condition": "−2% of biaxial strain", "series": ["The inversion domain boundary of the type IDB* on (1 0 -1 0) in wurtzite CdS, by biaxial strain"], "definition": "The energy is the excess over the perfect crystal, for each unit of the fault's area. The two elements change places across the boundary, and one side is shifted by c/2, so that as built no like atoms bond. As it relaxed, its two sides moved 0.3 Å sideways from the ideal structure's. The strain lies in the fault's plane, and the crystal is free along the normal.", "method": "r²SCAN, with plane waves and PAW, in a periodic cell of 64 atoms with no vacuum, and two boundaries in its 59 Å. Its structure was searched for in the unstrained neutral crystal. The learned potential PET-MAD relaxed 4 shaken starts, and 4 in cells doubled in the plane. r²SCAN relaxed the ideal structure, the potential's lowest and a shake of the best, with the atoms and the cell's third vector free. No atom was added or removed. The best was then shaken and relaxed again with the biaxial strain, so a quite different form that this favours would be missed. The plane waves faded out smoothly about a cutoff of 390 eV, with Gaussian smearing of 0.01 eV, and energies are taken to zero width. It was relaxed on 7×4×1 k-points, and its energy is on 11×7×1. The DFT code's search for lower electronic states ran on each final structure, and included magnetic ones. HSE06, PBEsol and LDA repeated it as single points on r²SCAN's structures, at 300, 300 and 300 eV. The structures were scaled by 0.991 for PBEsol and 0.979 for LDA, which brings the pure host to that functional's own volume. HSE06 took the coarser mesh, and its energies add r²SCAN's change from that to the finer one. TASK gave band edges alone. There is no spin–orbit coupling, and no vibration or temperature. Neighbours are listed out to 3.10 Å, or to 1.22 times the nearest one's distance if that is more.", "known_errors": "Boundaries of this sort haven't been checked against measurements. Cells half as long again moved 14 faults' energies by 1.2 mJ/m² (0.5%) on average, and at most by 9 (2.5%). A search with about three times the starts changed none of 19 boundaries drawn at random. The effect of strain or of carriers hasn't been checked against measurements.", "fault_energy_mJ_per_m2": {"r2SCAN": 119, "HSE06": 112, "PBEsol": 120, "LDA": 139}, "agreement": "The methods agree on the sign. They span 27, or 22% of their mean size.", "band_edges": {"about": "These are one-electron levels of the repeated cell, with no exciton. Each shift is from the perfect crystal's edge, aligned by the atoms' potentials midway between faults, and a narrowing over the gap means that the bands overlap. r²SCAN looked for the edges at the crystal's valleys and along lines of the plane's zone, and the other functionals took its best k-points, which are in the cell's first two reciprocal vectors. A share is a level's within 4 Å of a fault's middle, where 25% of the atoms lie. A level that the fault binds weakly or repels depends on the faults' spacing. A shift away from the gap comes from the repetition, and a lone fault has none. Against 12 measured falls of an exciton's energy at stacking faults, HSE06's narrowing had a median error of 23% (0.03 eV). It was within 15% for six of seven faults in 4H-SiC and 78% too large for the (4,1) fault, and 31 to 52% too small in GaN, ZnO and GaAs. Other boundaries' levels weren't checked. Cells half as long again moved five narrowings by 0.02 eV (14%) on average, and more than doubled 3C-SiC's, which is polar.", "HSE06": {"perfect_gap_eV": 2.188, "narrowing_eV": -0.004, "last_filled_level": {"shift_eV": 0.008, "share_near_a_fault": 0.3, "k_in_the_plane": [0.0, 0.0]}, "first_empty_level": {"shift_eV": 0.011, "share_near_a_fault": 0.24, "k_in_the_plane": [0.0, 0.0]}}, "r2SCAN": {"perfect_gap_eV": 1.634, "narrowing_eV": -0.003, "last_filled_level": {"shift_eV": 0.008, "share_near_a_fault": 0.32, "k_in_the_plane": [0.0, 0.0]}, "first_empty_level": {"shift_eV": 0.011, "share_near_a_fault": 0.24, "k_in_the_plane": [0.0, 0.0]}}, "TASK": {"perfect_gap_eV": 2.764, "narrowing_eV": -0.005, "last_filled_level": {"shift_eV": 0.01, "share_near_a_fault": 0.33, "k_in_the_plane": [0.0, 0.0]}, "first_empty_level": {"shift_eV": 0.014, "share_near_a_fault": 0.23, "k_in_the_plane": [0.0, 0.0]}}, "agreement_on_the_narrowing": "Every method is within 0.01 of zero."}, "at_the_fault_r2SCAN": {"energy_for_each_cell_of_the_plane_meV": 200.9, "area_of_that_cell_ang2": 27.05, "on_the_coarser_mesh_mJ_per_m2": 119, "expansion_along_the_normal_ang": 0.099, "nearest_inequivalent_atoms": [{"element": "Cd", "height_ang": -4.99, "neighbours_ang": "3 S at 2.529, 1 S at 2.538", "bader_charge_e": 0.94}, {"element": "S", "height_ang": -4.9, "neighbours_ang": "3 Cd at 2.531, 1 Cd at 2.545", "bader_charge_e": -0.95}, {"element": "S", "height_ang": -2.58, "neighbours_ang": "2 Cd at 2.513, 2 Cd at 2.538", "bader_charge_e": -0.94}, {"element": "Cd", "height_ang": -2.47, "neighbours_ang": "2 S at 2.516, 1 S at 2.538, 1 S at 2.545", "bader_charge_e": 0.95}, {"element": "Cd", "height_ang": -1.35, "neighbours_ang": "2 S at 2.513, 1 S at 2.562, 1 S at 2.571", "bader_charge_e": 0.95}, {"element": "S", "height_ang": -1.2, "neighbours_ang": "2 Cd at 2.516, 1 Cd at 2.562, 1 Cd at 2.571", "bader_charge_e": -0.96}]}, "perfect_crystal_r2SCAN": {"space_group": "P6_3mc (186)", "unstrained_cell_to_which_the_indices_refer": {"a_ang": 4.164, "b_ang": 4.164, "c_ang": 6.765, "alpha": 90.0, "beta": 90.0, "gamma": 120.0}, "bulk_modulus_at_fixed_shape_and_sites_GPa": 60, "unstrained_gap_eV": 1.64, "stress_xx_yy_zz_GPa_tension_positive": [-1.4, -1.7, 0.0], "atoms": [{"element": "S", "neighbours_ang": "2 Cd at 2.530, 2 Cd at 2.535", "bader_charge_e": -0.95}, {"element": "Cd", "neighbours_ang": "2 S at 2.530, 2 S at 2.535", "bader_charge_e": 0.95}]}, "structure_r2SCAN": {"space_group": "Pbam (55)", "cell_ang": [[4.081, 0.0, 0.0], [0.0, 6.63, 0.0], [0.0, 0.0, 59.23]], "atoms_ang": ["Cd -0.002 -0.106 1.140", "S -0.002 3.989 1.080", "Cd 2.039 3.208 2.356", "S 2.039 0.673 2.417", "Cd 2.039 -0.106 4.832", "S 2.039 3.990 4.769", "Cd -0.002 3.207 6.042", "S -0.002 0.673 6.111", "Cd -0.002 -0.103 8.528", "S -0.002 3.992 8.453", "Cd 2.039 3.202 9.719", "S 2.039 0.671 9.810", "Cd 2.039 -0.092 12.238", "S 2.039 4.002 12.127", "Cd -0.002 3.209 13.362", "S -0.002 0.642 13.514", "S -0.002 3.494 15.908", "Cd -0.002 0.928 16.060", "S 2.039 0.134 17.295", "Cd 2.039 4.228 17.184", "S 2.039 3.465 19.612", "Cd 2.039 0.934 19.703", "S -0.002 0.145 20.969", "Cd -0.002 4.239 20.894", "S -0.002 3.463 23.311", "Cd -0.002 0.929 23.380", "S 2.039 0.146 24.654", "Cd 2.039 4.242 24.590", "S 2.039 3.463 27.005", "Cd 2.039 0.928 27.066", "S -0.002 0.147 28.342", "Cd -0.002 4.242 28.282", "S -0.002 3.462 30.696", "Cd -0.002 0.928 30.755", "S 2.039 0.148 32.032", "Cd 2.039 4.243 31.972", "S 2.039 3.461 34.384", "Cd 2.039 0.927 34.447", "S -0.002 0.148 35.726", "Cd -0.002 4.244 35.658", "S -0.002 3.459 38.068", "Cd -0.002 0.924 38.143", "S 2.039 0.150 39.425", "Cd 2.039 4.249 39.335", "S 2.039 3.449 41.743", "Cd 2.039 0.913 41.853", "S -0.002 0.180 43.130", "Cd -0.002 4.242 42.977", "Cd -0.002 -0.106 45.675", "S -0.002 3.956 45.523", "Cd 2.039 3.223 46.799", "S 2.039 0.687 46.910", "Cd 2.039 -0.113 49.318", "S 2.039 3.986 49.227", "Cd -0.002 3.212 50.509", "S -0.002 0.677 50.584", "Cd -0.002 -0.108 52.995", "S -0.002 3.988 52.927", "Cd 2.039 3.209 54.206", "S 2.039 0.675 54.269", "Cd 2.039 -0.107 56.681", "S 2.039 3.988 56.620", "Cd -0.002 3.208 57.898", "S -0.002 0.674 57.957"]}, "run_times": ["r²SCAN relaxation of the perfect crystal, in the DFT code (4 atoms): 13 s on 8 vCPUs (AMD EPYC).", "a search of a boundary's structures on the learned potential PET-MAD (64 atoms): 41 s on 16 vCPUs (AMD EPYC).", "r²SCAN relaxation of a fault, with single points of it and of the perfect crystal, in the DFT code (64 atoms): 1,044 s on 16 vCPUs (AMD EPYC).", "r²SCAN relaxation of a fault under its strain or carriers, with single points of it and of the perfect crystal, in the DFT code (64 atoms): 716 s on 16 vCPUs (AMD EPYC).", "HSE06 single points on r²SCAN's structures, in the DFT code (64 atoms): 1,632 s on 16 vCPUs (Intel Xeon).", "PBEsol search for the perfect crystal's volume, in the DFT code (4 atoms): 5 s on 8 vCPUs (AMD EPYC).", "PBEsol single points on r²SCAN's structures, in the DFT code (64 atoms): 101 s on 16 vCPUs (AMD EPYC).", "LDA search for the perfect crystal's volume, in the DFT code (4 atoms): 4 s on 8 vCPUs (AMD EPYC).", "LDA single points on r²SCAN's structures, in the DFT code (64 atoms): 86 s on 16 vCPUs (AMD EPYC).", "TASK single points on r²SCAN's structures, in the DFT code (64 atoms): 483 s on 16 vCPUs (AMD EPYC)."]}